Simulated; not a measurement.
{"formula": "TlMnInCl4", "space_group": "P2_1/m", "property": "altermagnetism and spin splitting", "method": {"name": "r²SCAN+U+rVV10 (U = 1.7 eV on Mn)", "program": "dft", "known_error": "Its classing of a given order agreed with a second analysis for all 137 antiferromagnets in our tests, so it is as sure as the calculated order and structure."}, "notes": ["These values belong to the calculated collinear order, which may well not be the real one, and another order would have others.", "In the calculated order, spins are opposed in half of the Mn–Mn pairs at 5.78 Å and in half at 5.96 Å. The real crystal's pattern can be another.", "The values leave out spin–orbit coupling.", "The remaining notes are on the crystal's structure and ground state.", "In our tests on five chlorides and bromides, the gap in r²SCAN with a U was up to 1.5 eV too narrow.", "With spin–orbit coupling a gap in r²SCAN+U+rVV10 is usually too narrow, so it needn't be nearer the real one than the gap without.", "r²SCAN+U+rVV10 can choose the wrong magnetic order, or give one to a crystal that really has none."], "caution": "The crystal's structure or ground state is in some doubt; see the notes after the results.", "structure": {"cell": {"a": 6.74, "b": 6.964, "c": 9.085, "beta": 110.12}, "sites": [["Tl", "2e", 0.1893, 0.25, 0.0265], ["Mn", "2e", 0.7967, 0.25, 0.2227], ["In", "2e", 0.301, 0.25, 0.5726], ["Cl", "2e", 0.555, 0.25, 0.3555], ["Cl", "2e", 0.6258, 0.25, 0.9484], ["Cl", "4f", -0.0376, 0.4924, 0.7072]], "relaxed_in": "r²SCAN+U+rVV10 (U = 1.7 eV on Mn)", "starting_structure": "a calculated one from the Alexandria database"}, "values": {"is_altermagnet": false, "largest_spin_moment_within_a_sphere_μB": 4.28}, "ground_state": {"method": "r²SCAN+U+rVV10", "program": "dft", "energy_above_hull_meV_per_atom": 76, "magnetic_order": "antiferromagnetic"}, "notes_on_the_results": {"notes": ["It isn't an altermagnet, since a translation takes one spin's atoms to the other's, which makes the two spins' bands the same at every k-point. None of the orders that were searched is one.", "The remaining notes are on the crystal's structure and ground state.", "The ground state's band edges weren't searched for again with spin–orbit coupling, so its gap with that may be too wide."]}}